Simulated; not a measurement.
{"formula": "CaCu3Rh4O12", "space_group": "Im-3", "property": "relaxed structure and formation energy", "method": {"name": "r²SCAN", "program": "dft", "known_error": "On oxides and halides in our tests, it missed measured formation enthalpies by 0.07 eV per atom and volumes by 1% on average. Its competing phases and elements may have used any of our builds. Put on one zero, their energies agreed within 0.13 meV per atom in nine of ten, but about one magnetic run in fifty ended in another state."}, "notes": ["The hull is built from a list of measured and predicted phases of these elements, in the same method. Most of those were relaxed by a learned potential and then loosely by DFT, which in a few left the potential's cell as it was.", "In our tests the cohesive energies of 22 transition metals missed by 0.4 eV per atom on average, and a compound carries its elements' errors in proportion.", "The states at the Fermi level are averaged over about 0.1 eV.", "The measured crystal that matches it was made under high pressure, and may be only metastable at normal pressure.", "The formation energy is relative to fcc Ca, fcc Cu, fcc Rh and O₂ molecules.", "Our list of phases has no other structure of this formula, so none was compared.", "r²SCAN binds monovalent Cu in oxides too weakly against divalent Cu and the metal, by about 0.1 eV for each Cu atom in our test against measurement. So it makes Cu₂O unstable against CuO and Cu, though the real one is stable.", "Without a U, r²SCAN can turn an insulating oxide or halide with moments into a metal.", "r²SCAN can give a metal moments that are too large, or that the real one lacks, and can choose the wrong order."], "caution": "Some of these results are doubtful; see the notes after them.", "structure": {"cell": {"a": 7.387}, "sites": [["Ca", "2a", 0, 0, 0], ["Cu", "6b", 0, 0.5, 0.5], ["Rh", "8c", 0.25, 0.25, 0.25], ["O", "24g", 0, 0.1672, 0.3108]], "relaxed_in": "r²SCAN", "before_relaxation": {"source": "a measured one from the Crystallography Open Database", "space_group": "Im-3", "cell": {"a": 7.393}, "sites": [["Ca", "2a", 0, 0, 0], ["Cu", "6b", 0, 0.5, 0.5], ["Rh", "8c", 0.25, 0.25, 0.25], ["O", "24g", 0, 0.1695, 0.3109]]}}, "values": {"formation_energy_eV_per_atom": -1.132, "energy_above_hull_meV_per_atom": 9, "cohesive_energy_eV_per_atom": 4.61, "band_gap_eV": 0.0, "states_at_fermi_level_per_eV_per_atom": 0.49, "unenhanced_sommerfeld_coefficient_mJ_per_K2_per_mol_of_atoms": 1.15, "density_g_per_cm3": 6.87, "volume_Å3_per_atom": 10.08, "magnetic_order": "ferromagnetic", "kind_of_order_is_decided_in_this_method": true, "net_moment_μB_per_formula_unit": 1.0, "dimensions_of_bonding": 3, "is_polar": false, "nearest_neighbours_Å": {"Cu–O": 1.87, "Rh–O": 2.0, "Ca–O": 2.61}, "neighbours": {"Ca": "12 O at 2.61 Å [CaO₁₂ icosahedron]", "Cu": "4 O at 1.87 Å [CuO₄ square, angles 83 to 97°]", "Rh": "6 O at 2.00 Å [RhO₆ octahedron]", "O": "1 Cu at 1.87 Å, 2 Rh at 2.00 Å and 1 Ca at 2.61 Å"}, "shortest_distances_of_other_pairs_Å": {"Ca–Rh": 3.2, "Cu–Rh": 3.2, "Ca–Cu": 3.69, "Cu–Cu": 3.69, "Rh–Rh": 3.69}, "lowest_mixture_of_other_formulas": [{"formula": "RhO2", "space_group": "P4_2/mnm", "share_of_atoms": 0.45, "formation_energy_eV_per_atom": -0.956, "structure_is_from": "the Materials Project"}, {"formula": "CuO", "space_group": "C2/c", "share_of_atoms": 0.3, "formation_energy_eV_per_atom": -0.771, "structure_is_from": "the Materials Project"}, {"formula": "CaRhO3", "space_group": "Cmcm", "share_of_atoms": 0.25, "formation_energy_eV_per_atom": -1.919, "structure_is_from": "the Materials Project"}], "energy_above_that_mixture_meV_per_atom": 9}, "measured": ["Measured at 300 K: a = 7.393 Å (Yamada et al., Inorganic chemistry, 2014; COD 4340355). That crystal was made under high pressure. The relaxed volume is 0.2% smaller. In the measured cell, the relaxed fractional coordinates put every atom within 0.02 Å of its measured place."], "notes_on_the_results": {"notes": ["A learned potential took the relaxation's first steps, and DFT finished it. Its relaxation looked for no distortion of lower symmetry, except any that an order of spins or orbitals brings. A separate calculation of its harmonic phonons, in the same method, gave an imaginary mode. That may mean that the crystal would distort at 0 K, but in a metal or a magnet it can also be only an error of that calculation. These values are for the structure as given.", "Through its 12 O, Ca shares faces with 8 Rh, and edges with 6 Cu. Through its 4 O, Cu shares edges with 2 Ca, and corners with 8 Rh. Through its 6 O, Rh shares faces with 2 Ca, and corners with 6 Cu and 6 Rh (Rh–O–Rh 135°).", "The relaxed crystal is itself among the listed phases, one from Alexandria.", "The Rh ions lie on a symmetry axis and, by a rough count from the net moment, may have their d level partly filled. Uniform strains that split it led to no clearly lower state, but no run started from a Jahn–Teller distortion that alternates from ion to ion. So r²SCAN could have missed a gap that needs such a distortion, or an order of the orbitals or charges."]}, "run_times": {"relaxation_and_ground_state": ["The learned potential PET-MAD, first guess at the structure, which DFT may not use (20 atoms): 10 s on 4 vCPUs (AMD EPYC).", "r²SCAN single point, 5 runs (20 atoms): from 10 s (6×6×6 k-mesh, light settings) to 20 s (6×6×6 k-mesh, spin-polarised, light settings) on 4 vCPUs (Intel Xeon), summing to 79 s.", "r²SCAN single point, 13 runs (spin-polarised): from 8 s (20 atoms, 5×5×5 k-mesh, light settings) to 27 s (40 atoms, 108 k-points, light settings) on 16 vCPUs, summing to 2.8 min.", "r²SCAN relaxation (20 atoms, 6×6×6 k-mesh, spin-polarised, 6 steps): 20 s on 16 vCPUs (Intel Xeon).", "r²SCAN single point, 3 runs (spin-polarised): from 36 s (20 atoms, 6×6×6 k-mesh, light settings) to 1.9 min (40 atoms, 108 k-points, light settings) on 16 vCPUs, summing to 3.7 min.", "r²SCAN single point with band energies, 2 runs (20 atoms, 8×8×8 k-mesh, spin-polarised): 13 s (bands at 16 k-points) and 22 s (bands at 90 k-points) on 16 vCPUs.", "Together these used 2.1 vCPU-hours."]}}